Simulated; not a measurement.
{"formula": "La3AuAl3Ge2", "space_group": "P-62m", "property": "orbital make-up of the electronic states", "method": {"name": "r²SCAN, with Löwdin's projections of the states", "program": "our DFT code", "known_error": "In our tests on 61 crystals, our DFT code and VASP agreed within 0.05 eV on a centre and 1 point on a share nine times in ten, but another choice of orbitals often changes a share by 10 to 60% of itself, and typically moves a centre by 0.1 eV, or by 0.3 for an early metal's d and 0.7 for a metal's p."}, "notes": ["Our DFT code projects the states on free atoms' orbitals, made orthogonal by Löwdin's method, and our own script averages over energy, so counts and shares are approximate.", "A shell's centre is the mean energy of the middle 80% of its filled states, over all its element's atoms, and its marks are the means around their 10% and 90% points. Its count includes its share of the bonds, so a formally empty shell has one too.", "Energies are from the Fermi level, and states are counted down to −12 eV, or −17 for La 5d, Al 3p, Ge 4s and Ge 4p. A shell may have gaps between its marks, so its centre is a mean and needn't be a level. Weight in a distant band can pull a mark far out, and the centre too.", "Densities of states are of both spins, and are converged to about 5%, except beside narrow peaks and in dips. Those at the Fermi level are averaged over about 0.1 eV, so beside a steep edge they take in its tail.", "The rest of the states lies in shells that aren't named, such as most elements' outer s, or in no orbital, as between the atoms. Most metals' empty p shells aren't projected on, so their neighbours' counts and shares take in part of that weight.", "The d shell of La is wide enough to take in part of the neighbours' states, so its weight in the filled states and at the Fermi level can be too high.", "The f shell of La is empty in the free atom, so its count is mixed in from other states, and its weight in the filled states and at the Fermi level depends much on the projection.", "These states are calculated without spin–orbit coupling, which would split Au 5d."], "structure": {"cell": {"a": 7.389, "c": 4.429}, "sites": [["La", "3f", 0.4146, 0, 0], ["Au", "1a", 0, 0, 0], ["Al", "3g", 0.7762, 0, 0.5], ["Ge", "2d", "1/3", "2/3", 0.5]], "relaxed_in": "r²SCAN", "starting_structure": "a calculated one from the Alexandria database"}, "values": {"filled_shells": {"La 5d": {"electrons_per_atom": 2.2, "centre_eV": -2.45, "lower_mark_eV": -7.1, "upper_mark_eV": -0.3}, "La 4f": {"electrons_per_atom": 0.2, "centre_eV": -1.81, "lower_mark_eV": -5.4, "upper_mark_eV": -0.2}, "Au 5d": {"electrons_per_atom": 9.5, "centre_eV": -5.73, "lower_mark_eV": -6.5, "upper_mark_eV": -4.5}, "Al 3p": {"electrons_per_atom": 2.1, "centre_eV": -3.1, "lower_mark_eV": -7.7, "upper_mark_eV": -0.7}, "Ge 4s": {"electrons_per_atom": 1.3, "centre_eV": -8.44, "lower_mark_eV": -9.1, "upper_mark_eV": -5.2}, "Ge 4p": {"electrons_per_atom": 2.8, "centre_eV": -2.38, "lower_mark_eV": -4.6, "upper_mark_eV": -1.1}}, "states_at_the_fermi_level_per_eV_per_atom": 0.48, "mean_states_per_eV_per_atom_in_ranges_from_the_fermi_level": {"−1.5 to 0 eV": 0.47, "−0.3 to 0 eV": 0.49, "0 to 0.3 eV": 0.36, "0 to 1.5 eV": 0.67}, "shares_at_the_fermi_level_percent": {"La 5d": 44, "Al 3p": 23, "Ge 4p": 12, "La 4f": 6, "Au 5d": 4, "Ge 4s": 1, "the rest": 9}, "states_at_the_fermi_level_per_eV_per_atom_of_its_element": {"La 5d": 0.64, "La 4f": 0.083, "Au 5d": 0.19, "Al 3p": 0.33, "Ge 4s": 0.03, "Ge 4p": 0.26}}, "ground_state": {"method": "r²SCAN", "program": "our DFT code", "energy_above_hull_meV_per_atom": 83, "magnetic_order": "none"}, "notes_on_the_results": {"notes": ["Within 1.5 eV of the Fermi level the density of states, per eV and atom and averaged over about 0.1 eV, is highest (1.34) at +0.95 eV. Within 1.5 eV of the Fermi level it is lowest (0.10) at −0.80 eV."]}, "run_times": {"this_property": ["Our DFT code, r²SCAN single point with density of states (9 atoms, 288 k-points, 1,815-point k-mesh for the density of states): 22 s on 16 vCPUs (AMD EPYC)."]}}